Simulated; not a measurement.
{"formula": "Sr3Ga4O9", "space_group": "P-1", "property": "core-level shift in X-ray photoemission", "of": {"line": "Sr 3d", "reference": "strontium, in space group 225"}, "method": {"name": "r²SCAN without spin–orbit coupling, with a core electron taken out of one atom in a supercell of 64 atoms, and the valence electrons relaxed (ΔSCF). Our own script subtracts the reference crystal's result", "program": "VASP 6.6.1, with our DFT code and pydefect 0.10.1 for a charged supercell's images", "known_error": "In our tests on 16 lines of oxides with a gap, 11 shifts were 0.4 to 1.5 eV above the measured ones, by 1.1 on average, and the others, which were Ti's and those of the narrow-gap Bi₂O₂Se, were up to 0.8 below them."}, "notes": ["The hole leaves the supercell charged. The screening part includes a correction of +0.65 eV for its periodic images, with the electrons' permittivity of 3.1 to 3.2 that our DFT code gives in r²SCAN.", "Counted from the valence band's top, as the known error's measurements of such crystals are too, a shift tells as much of that top as of the atom's charge. Counted from the Fermi level, as most spectra are, the line would lie higher by up to that top's real distance from the conduction band. The top is r²SCAN's, whose error differs between kinds of state, so a small shift between two crystals with unlike tops may be the functional's.", "The sites of Sr are numbered as the structure lists them, and a value without a site is the mean over its atoms.", "A positive shift is a higher binding energy than the reference's. The initial-state part is from the level's depth in the ground state, and the screening part is positive where the hole is screened less well than in the reference. Satellites, vibrations and surfaces are left out.", "The level's depth is from the crystal's own cell, and the screening part from two runs of the supercell with the same settings, with the hole and without. There the hole's atom is a species of its own, and the others may have softer PAW files.", "The reference was calculated at its measured structure.", "The remaining notes are on the crystal's structure and ground state.", "The gap in r²SCAN is typically 20 to 30% too narrow, by our tests."], "structure": {"cell": {"a": 6.752, "b": 8.037, "c": 9.721, "alpha": 85.1, "beta": 72.56, "gamma": 74.36}, "sites": [["Sr", "2i", 0.0587, 0.0521, 0.1889], ["Sr", "2i", 0.1855, 0.5684, 0.177], ["Sr", "2i", 0.3132, 0.2148, 0.4605], ["Ga", "2i", 0.2511, 0.7496, 0.4434], ["Ga", "2i", 0.3355, 0.5515, 0.7336], ["Ga", "2i", 0.3906, 0.1709, 0.8006], ["Ga", "2i", 0.4388, 0.8055, 0.919], ["O", "2i", 0.0195, 0.8168, 0.3761], ["O", "2i", 0.206, 0.3734, 0.7632], ["O", "2i", 0.2171, 0.7409, 0.6383], ["O", "2i", 0.2425, 0.0155, 0.8984], ["O", "2i", 0.292, 0.2423, 0.2027], ["O", "2i", 0.3016, 0.6359, 0.9123], ["O", "2i", 0.377, 0.5223, 0.371], ["O", "2i", 0.4104, 0.801, 0.1143], ["O", "2i", 0.4368, 0.8973, 0.3849]], "relaxed_in": "r²SCAN", "starting_structure": "a calculated one from the Materials Project"}, "values": {"binding_energy_from_the_valence_band_top_eV": 131.19, "binding_energy_shift_eV": -3.01, "initial_state_part_eV": -5.01, "screening_part_eV": 2.0, "binding_energy_from_the_valence_band_top_by_site_eV": {"Sr1": 131.15, "Sr2": 131.16, "Sr3": 131.25}, "binding_energy_shift_by_site_eV": {"Sr1": -3.05, "Sr2": -3.04, "Sr3": -2.95}, "initial_state_part_by_site_eV": {"Sr1": -5.07, "Sr2": -5.03, "Sr3": -4.94}, "screening_part_by_site_eV": {"Sr1": 2.02, "Sr2": 1.99, "Sr3": 1.98}, "counted_from": "the valence band's top", "reference_counted_from": "the Fermi level"}, "ground_state": {"method": "r²SCAN", "program": "our DFT code", "energy_above_hull_meV_per_atom": 0, "magnetic_order": "none"}, "run_times": {"this_property": ["Our DFT code, r²SCAN DFPT permittivity and Born charges with their ground state (32 atoms, 24 k-points, further k-points of its own for the field's response): 49 s on 16 vCPUs (AMD EPYC).", "pydefect, image-charge correction: 2 s on 4 vCPUs (Intel Xeon).", "Its runs, timed or not, include those on its reference."]}}